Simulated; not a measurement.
{"formula": "FeZn", "space_group": "Pmma", "property": "altermagnetism and spin splitting", "method": {"name": "r²SCAN", "program": "dft", "known_error": "Its classing of a given order agreed with a second analysis for all 137 antiferromagnets in our tests, so it is as sure as the calculated order and structure."}, "notes": ["The remaining notes are on the crystal's structure and ground state.", "r²SCAN puts the magnetic metals Cr, Fe and Co too low in energy beside many of their compounds, so one that has been made can seem unstable, most of all where that element is among its competing phases.", "r²SCAN can give a metal moments that are too large, or that the real one lacks, and can choose the wrong order."], "caution": "The crystal's structure or ground state is in some doubt; see the notes after the results.", "structure": {"cell": {"a": 4.207, "b": 2.584, "c": 4.638}, "sites": [["Fe", "2e", 0.25, 0, 0.1457], ["Zn", "2f", 0.25, 0.5, 0.6595]], "relaxed_in": "r²SCAN", "starting_structure": "a calculated one from the Open Quantum Materials Database"}, "values": {"is_altermagnet": false, "largest_spin_moment_within_a_sphere_μB": 2.72}, "ground_state": {"method": "r²SCAN", "program": "dft", "energy_above_hull_meV_per_atom": 18, "magnetic_order": "antiferromagnetic"}, "notes_on_the_results": {"notes": ["In the calculated order, spins are parallel out to 3.60 Å, and opposed in all of the Fe–Fe pairs at 3.90 Å and in none at 4.21 Å. The real crystal's pattern can be another.", "It isn't an altermagnet, since a translation takes one spin's atoms to the other's, which makes the two spins' bands the same at every k-point. None of the orders that were searched is one.", "The remaining notes are on the crystal's structure and ground state.", "Another structure of this formula, one from the Materials Project in space group P4/mmm, lies 8 meV per atom below the crystal."]}}